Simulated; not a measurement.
{"material": "amorphous Ge₄₂Se₅₈", "family": "infrared chalcogenide glasses", "design": {"base": "Ge", "second": "Se", "second_percent": 58, "third": null, "third_percent": 0, "fourth": null, "fourth_percent": 0}, "nominal_atomic_percent": {"Ge": 42.0, "Se": 58.0}, "method": "One cell of this glass, which learned potentials quenched from the melt and DFT then relaxed. One cell's values scatter about the glass's. The melts were cooled under a load, which was chosen to bring six trial glasses near their measured densities. So fast a quench leaves more disorder than a real glass has, and the composition may really crystallise or unmix. VASP then calculated the cells in r²SCAN+rVV10 at one k-point, without spin. A learned potential proposes how the ions follow a strain or a field, and directions in which it slides are pinned. That can leave one cell's modulus a fifth too high. The moduli are Voigt's averages, an upper bound. Neighbours are counted within 0.4 Å of the sum of their covalent radii but not across four-membered rings, and their means are over the atoms. The mean bond length averages each kind of bond's median. The formation energy is from the elements' crystals and molecules, with no correction. The electrons' responses are plain r²SCAN's. The spectrum is of independent electrons on a finer mesh, with the empty bands raised by HSE06's shift. Tauc's line is fitted where α is 100,000 to 400,000 per cm. The index is at 1550 nm, from that spectrum alone. The index leaves out the defects' absorption, below the Tauc gap or under 0.25 eV in r²SCAN. A nearly gapless cell's index can be a fifth from the others'.", "check_against_measurements": {"summary": "Against measurements on chalcogenide films and glasses, this method's mean error, and its root-mean-square error in a change, were: density 3% low and 4% (32 cases, and 1 with no value); Young's modulus 14% low and 20% (32 cases); index 7% high and 11% (18 cases); dielectric constant κ 4% high and 24% (8 cases, and 2 with no value); Tauc gap 22% low and 29% (27 cases). Over amorphous materials of all sorts, they were 1% high and 2% for 50 bond lengths, and 1% high and 13% for 53 coordination numbers. Between like materials the Tauc gap did no better than predicting no change. There were too few cases to judge dielectric constant κ. No formation energy or thermal conductivity was compared.", "properties": {"density": {"bar": "met", "least_change_taken_as_resolved": "10%"}, "Young's modulus": {"bar": "missed, with an error in a change of 20%, against a bar of 13% and 44% for predicting no change", "least_change_taken_as_resolved": "22%"}, "refractive index": {"bar": "missed, with an error in a change of 11%, against a bar of 3.5% and 22% for predicting no change", "least_change_taken_as_resolved": "13%"}, "mean bond length": {"bar": "missed, with an error in a change of 2.7% among films, against a bar of 2% and 22% for predicting no change", "least_change_taken_as_resolved": "4%"}, "mean coordination number": {"bar": "missed, with an error in a change of 13% (15% among films), against a bar of 10% and 69% for predicting no change", "least_change_taken_as_resolved": "17%"}}, "failed": {"Tauc gap, between like materials": "an error in a change of 29%, against a bar of 9% and 24% for predicting no change"}}, "atoms_in_the_cell": {"Ge": 42, "Se": 58}, "density_g_per_cm3": 4.583, "youngs_modulus_gpa": 22.722, "mean_coordination": 2.8, "mean_bond_length_angstrom": 2.459, "formation_energy_ev_per_atom": -0.169, "static_dielectric_constant": 16.173, "refractive_index": 2.98, "tauc_gap_ev": 1.203, "bulk_modulus_gpa": 18.323, "shear_modulus_gpa": 8.784, "electronic_dielectric_constant": 8.39, "hse06_gap_between_levels_at_gamma_ev": 1.351, "failures": [], "structure_from_the_learned_potential": {"cubic_cell_side_angstrom": 14.023, "positions_angstrom": {"Ge": [[6.96, 13.751, 3.659], [11.872, 12.72, 10.718], [12.98, 2.822, 6.312], [5.46, 11.745, 12.317], [8.049, 9.573, 10.605], [0.302, 0.224, 1.601], [4.851, 8.378, 12.678], [4.726, 11.547, 6.486], [1.644, 9.729, 6.431], [8.932, 5.993, 10.379], [11.689, 4.959, 3.215], [4.07, 13.996, 9.307], [5.416, 4.555, 5.595], [10.041, 12.788, 0.745], [3.986, 1.219, 13.004], [6.103, 1.811, 1.954], [8.267, 13.214, 10.415], [7.71, 2.895, 12.571], [10.589, 0.831, 8.046], [3.119, 4.398, 12.819], [11.104, 1.352, 3.827], [3.144, 4.889, 2.702], [6.493, 13.782, 8.786], [13.963, 0.38, 8.355], [1.874, 6.865, 11.123], [6.764, 3.443, 8.792], [1.509, 7.267, 0.361], [9.678, 8.895, 3.167], [8.1, 7.195, 5.56], [13.352, 8.853, 9.229], [11.111, 8.193, 12.157], [11.89, 9.238, 5.787], [6.996, 5.667, 2.606], [3.849, 2.397, 2.973], [0.886, 7.686, 3.594], [3.402, 12.629, 2.456], [11.283, 2.019, 0.378], [13.988, 1.722, 12.021], [9.685, 12.195, 3.991], [0.947, 10.551, 2.757], [10.06, 5.344, 13.859], [2.077, 1.646, 6.766]], "Se": [[0.521, 6.783, 9.178], [5.289, 5.107, 7.871], [5.901, 2.805, 10.855], [8.997, 9.176, 12.721], [7.715, 4.672, 4.876], [9.492, 10.28, 5.354], [0.994, 3.922, 6.453], [13.036, 0.697, 5.323], [0.781, 5.477, 2.748], [4.502, 2.392, 5.293], [11.654, 12.682, 2.803], [2.247, 0.646, 3.469], [2.39, 8.886, 12.308], [3.02, 12.834, 7.5], [1.67, 1.558, 13.944], [11.296, 8.657, 8.12], [0.96, 11.529, 4.955], [9.026, 4.202, 8.865], [7.116, 1.561, 7.374], [7.29, 8.079, 3.322], [13.178, 8.982, 2.593], [5.808, 3.368, 0.056], [7.78, 7.684, 9.202], [8.885, 13.979, 5.263], [12.447, 0.225, 13.406], [5.349, 11.854, 4.229], [11.009, 3.779, 5.373], [3.026, 2.06, 9.121], [5.682, 10.028, 10.628], [0.745, 7.569, 5.958], [3.824, 6.111, 0.651], [5.03, 10.441, 0.169], [12.059, 12.775, 8.156], [4.224, 6.229, 4.399], [3.979, 9.294, 6.583], [2.746, 8.962, 2.794], [9.342, 4.626, 1.98], [11.401, 7.253, 0.306], [1.069, 11.896, 0.834], [6.788, 11.772, 7.57], [11.234, 6.332, 10.691], [0.316, 13.632, 10.702], [7.418, 13.092, 12.62], [12.462, 2.449, 8.686], [8.086, 11.885, 2.233], [3.495, 12.893, 11.465], [3.894, 5.736, 10.865], [12.91, 9.606, 11.517], [10.56, 7.175, 4.804], [9.255, 1.11, 1.136], [0.853, 10.545, 8.545], [12.684, 2.749, 2.146], [11.27, 3.673, 12.707], [0.709, 5.482, 12.684], [7.967, 5.6, 12.583], [5.015, 13.834, 0.872], [10.005, 0.775, 10.564], [9.354, 11.241, 9.538]]}}, "structure_relaxed_by_dft": {"cubic_cell_side_angstrom": 14.035, "positions_angstrom": {"Ge": [[6.472, 13.367, 3.473], [11.927, 12.717, 10.63], [13.175, 2.842, 6.253], [5.502, 11.915, 12.352], [8.041, 9.598, 10.595], [0.338, 13.983, 1.168], [4.932, 8.477, 12.598], [4.769, 11.344, 6.497], [1.615, 9.675, 6.812], [8.922, 6.022, 10.454], [11.8, 4.968, 3.218], [4.172, 13.957, 9.219], [5.434, 4.495, 5.642], [9.967, 12.811, 0.746], [3.751, 1.348, 12.787], [6.011, 1.747, 1.832], [8.372, 13.213, 10.317], [7.721, 2.856, 12.544], [10.771, 0.747, 7.783], [3.135, 4.498, 13.111], [11.116, 1.294, 3.882], [3.079, 4.959, 2.825], [6.582, 13.772, 8.708], [0.076, 0.293, 8.262], [1.872, 6.839, 11.282], [6.84, 3.415, 8.815], [1.568, 7.525, 0.522], [9.819, 8.953, 3.072], [8.129, 7.345, 5.445], [13.367, 8.814, 9.481], [11.036, 8.205, 12.322], [12.097, 9.252, 5.795], [7.027, 5.549, 2.657], [3.781, 2.376, 2.884], [0.782, 7.897, 3.719], [3.106, 12.523, 1.849], [11.241, 1.996, 0.431], [13.872, 1.814, 11.935], [9.443, 12.216, 3.943], [0.983, 10.971, 3.044], [9.969, 5.33, 13.98], [2.254, 1.572, 6.588]], "Se": [[0.464, 6.715, 9.374], [5.351, 5.059, 7.915], [5.889, 2.85, 10.855], [8.866, 9.152, 12.767], [7.751, 4.703, 4.982], [9.49, 10.274, 5.277], [1.222, 3.872, 6.345], [13.11, 0.68, 5.303], [0.706, 5.663, 2.824], [4.59, 2.298, 5.217], [11.529, 12.79, 2.948], [2.228, 0.581, 3.211], [2.443, 8.932, 12.317], [3.1, 12.741, 7.474], [1.516, 1.811, 13.894], [11.419, 8.719, 8.194], [0.825, 11.444, 5.514], [9.094, 4.194, 8.996], [7.305, 1.603, 7.359], [7.399, 8.002, 3.103], [13.125, 9.212, 2.739], [5.844, 3.444, 0.045], [7.732, 7.672, 9.246], [8.417, 14.007, 4.988], [12.352, 0.247, 13.303], [5.294, 11.26, 4.227], [11.299, 4.057, 5.513], [3.096, 2.0, 8.969], [5.703, 10.196, 10.606], [0.525, 7.626, 6.1], [3.845, 6.307, 0.854], [5.106, 10.492, 0.125], [12.179, 12.675, 8.081], [4.171, 6.204, 4.602], [3.944, 9.133, 6.926], [2.697, 9.084, 3.073], [9.325, 4.495, 2.065], [11.276, 7.259, 0.466], [1.518, 12.192, 14.004], [6.868, 11.755, 7.491], [11.212, 6.391, 10.813], [0.338, 13.717, 10.685], [7.527, 13.199, 12.553], [12.608, 2.382, 8.592], [7.992, 11.731, 2.073], [3.51, 12.993, 11.42], [3.832, 5.619, 10.98], [12.891, 9.56, 11.77], [10.622, 7.209, 4.717], [9.182, 1.104, 1.182], [0.998, 10.42, 9.024], [12.681, 2.576, 2.247], [11.252, 3.715, 12.825], [0.701, 5.619, 12.955], [7.916, 5.58, 12.635], [4.841, 13.964, 0.546], [10.146, 0.751, 10.366], [9.458, 11.186, 9.54]]}}, "run_times": ["melt and quench on a learned NEP in LAMMPS, and an anneal on PET-MAD-S 1.6, 6 runs (100 atoms): 879 to 1,271 s each on 4 vCPUs (AMD EPYC).", "r²SCAN+rVV10 relaxation in VASP, 6 runs (100 atoms): 599 to 1,491 s each on 16 vCPUs (AMD EPYC, Intel Xeon).", "r²SCAN response to a field in VASP, 4 runs (100 atoms): 952 to 1,137 s each on 16 vCPUs (Intel Xeon).", "r²SCAN+rVV10 force constants in VASP, 4 runs (100 atoms): 426 to 960 s each on 16 vCPUs (AMD EPYC, Intel Xeon).", "r²SCAN+rVV10 elastic constants in VASP, 6 runs (100 atoms): 595 to 1,159 s each on 16 vCPUs (AMD EPYC, Intel Xeon).", "HSE06 levels in VASP, 4 runs (100 atoms): 144 to 221 s each on 16 vCPUs (AMD EPYC, Intel Xeon).", "r²SCAN optical spectrum in VASP, 4 runs (100 atoms): 330 to 411 s each on 16 vCPUs (Intel Xeon)."]}